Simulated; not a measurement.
{"formula": "In2Se3", "space_group": "P-3m1", "property": "barrier to an ion's migration", "of": {"ion": "Se", "charge": -2, "mechanism": "interstitial", "path": "the easiest"}, "method": {"name": "a search for hops in the learned potential PET-MAD, which gave no path to be calculated in r²SCAN+rVV10", "program": "UPET 0.3.1 and ASE 3.30", "known_error": "For insulators' own interstitials we have compared only four barriers with measurements, and plain r²SCAN was 0.2 to 0.4 eV too low for F in three fluorites, and 0.06 for Ag in AgBr."}, "notes": ["Within one search, any second potential only recalculates the energies, with no atom moved, and its figures aren't given here.", "The remaining notes are on the crystal's structure and ground state.", "A real form can lie above another if it is made at high pressure or temperature. DFT can also misrank two forms, as r²SCAN puts rutile above anatase, and hcp Co above bcc."], "caution": "The crystal's structure or ground state is in some doubt; see the notes after the results.", "structure": {"cell": {"a": 3.955, "c": 9.548}, "sites": [["In", "2d", "1/3", "2/3", 0.1947], ["Se", "1a", 0, 0, 0], ["Se", "2d", "1/3", "2/3", 0.6661]], "relaxed_in": "r²SCAN+rVV10", "starting_structure": "a calculated one from the Materials Project"}, "values": {"barrier_eV": null}, "ground_state": {"method": "r²SCAN+rVV10", "program": "dft", "energy_above_hull_meV_per_atom": 20, "magnetic_order": "none"}, "notes_on_the_results": {"notes": ["No barrier is given, since the perfect crystal is unstable in the learned potential PET-MAD: relaxed from small random shifts, its atoms end up to 0.4 Å from their sites, and its energy falls by 11 meV per atom, which is too far for the search to follow hops between those sites. That rests on structures that the potential relaxed and DFT didn't.", "The remaining notes are on the crystal's structure and ground state.", "The crystal lies 20 meV per atom above another structure of this formula, one built by analogy with a form of In₂S₃, in space group I4_1/amd.", "In r²SCAN+rVV10, a gap as narrow as this crystal's is often half the real one, or less."]}, "run_times": {"this_property": ["The learned potential PET-MAD, relaxations and nudged elastic bands for an interstitial's hops, unfinished (46 atoms): 19 s on 16 vCPUs (AMD EPYC)."]}}